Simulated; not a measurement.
{"material": "P4/nmm TaMoN(001) on I4/mmm In(110)", "family": "joints between two conductors", "design": {"substrate": "In", "film": "TaMoN", "fit": 1}, "method": "One abrupt interface between two stoichiometric slabs in vacuum, at 0 K, with the film strained to the substrate. Indices are on the axes of each space group's standard setting. Each crystal was relaxed beforehand in r²SCAN+rVV10 in VASP. The learned potential PET-MAD ranked its faces and endings, and with D3 chose the arrangement, and but for magnetic metals and some other magnets set the film's thinning and inner displacements and each slab's far face, which DFT holds as they are. r²SCAN+rVV10 in our DFT code (PAW, 480 eV, dipole correction) relaxed up to 6 Å on each side of the interface, and the same atoms of each slab alone, for up to three pairs of endings. The values are those of the pair with the highest work of separation less the cost of its two cuts, which is the potential's less what the bare slabs gain in DFT.", "check_against_measurements": {"summary": "The works were compared with published values for 30 pairs. The 6 pairs of solid elements, whose values rest on estimated surface energies, were 0.27 J/m² off (root mean square), but the 24 of a metal on a carbide, nitride or boride, mostly measured as liquid drops and then raised by 28% (the median by which the solid metals' calculated surface energies exceed their liquids' measured surface tensions), were 1.3 J/m² too high on average, and their differences hardly beat predicting none (1.15 against 1.26 J/m²). The work functions of 41 faces, nearly all of elements, were 0.31 eV off, and 0.11 eV too low on average. Works between other compounds, and the distance, are unchecked. About a fifth of the library was added after this comparison: most of its magnets, ordered alloys and semimetals, every crystal of over 24 atoms, and those with Pr, Nd or a noble gas.", "properties": {"work of separation": {"bar": "missed, with an error in a change of 1.18 J/m², against a bar of 0.45 and 1.44 for predicting no change", "least_change_taken_as_resolved": "1.45 J/m²"}, "contact potential": {"bar": "missed, with an error in a change of 0.41 eV, against a bar of 0.30 and 0.82 for predicting no change", "least_change_taken_as_resolved": "0.45 eV"}}}, "warnings": ["Nothing tests how far the two crystals would react in time, or whether this interface could be grown. Other faces, endings or oxygen contents can give very different values."], "caution": "Some of these results are doubtful; see the notes after them.", "substrate": {"formula": "In", "space_group": "I4/mmm", "face": "(110)", "cells_in_the_ending": 1, "outer_planes_before_relaxing": "In, In at 2.3 Å", "bare_work_function_eV": 4.08}, "film": {"formula": "TaMoN", "space_group": "P4/nmm", "face": "(001)", "cells_in_the_ending": 1, "outer_planes_before_relaxing": "N, Ta at 0.3 Å, Mo at 2.2 Å", "on_the_relaxed_bare_face": "each element's outermost atom lies at a depth of 0.0 Å for N, 0.4 Å for Ta and 2.3 Å for Mo", "note": "The lattice lengths are the unstrained crystal's, and the bare levels the strained film's.", "bare_work_function_eV": 2.63}, "fit": "5 cells of TaMoN(001) on 4 of In(110), with [2-10] along [1-11], in 44.2 Å² and 80 atoms; the film is strained by −2.8% and −3.7% in the plane and +2.4% along its normal", "values": {"work_of_separation_J_per_m2": 1.19, "shortest_distance_across_A": 3.02, "contact_potential_eV": -1.45}, "standard_errors": {}, "definitions": {"work_of_separation_J_per_m2": "The energy to part the interface into two relaxed slabs, with the film still strained.", "shortest_distance_across_A": "The shortest distance between an atom of the substrate and one of the film.", "contact_potential_eV": "The film's work function less the substrate's, on the bare faces that join."}, "search": ["the learned potential PET-MAD, with D3's dispersion, relaxed 32 placings, and has a work of separation of 1.20 J/m² for this one", "TaMoN ends, before relaxing and in one cell of its face, in N, Ta at 0.3 Å, Mo at 2.2 Å"], "other_endings": [], "bonding": "shortest distance across 3.02 Å (Ta–In, the film's atom first); contacts within 1.17 times their covalent radii and 0.7 Å of both atoms' shortest: Ta–In 9.1 per nm² at 3.02 Å", "structure": {"cell_A": [[6.645, 0.0, 0.0], [-0.062, 6.645, 0.0], [0.0, 0.0, 40.32]], "symbols": "In In In In In In In In In In In In In In In In In In In In N Ta Mo Mo Ta N N Ta Mo Mo Ta N N Ta Mo Mo Ta N N Ta Mo Mo Ta N N Ta Mo Mo Ta N N Ta Mo Mo Ta N N Ta Mo Mo Ta N N Ta Mo Mo Ta N N Ta Mo Mo Ta N N Ta Mo Mo Ta N", "substrate_atoms": 20, "positions_from_the_learned_potential_A": [[-0.06, 6.64, 7.13], [1.65, 1.66, 9.46], [0.0, 0.0, 11.8], [1.66, 1.67, 13.91], [6.23, 6.1, 16.44], [-0.03, 3.32, 7.13], [1.62, 4.98, 9.46], [-0.03, 3.32, 11.8], [1.63, 4.99, 14.24], [0.53, 2.93, 16.44], [3.26, 6.64, 7.13], [4.97, 1.66, 9.46], [3.32, 0.0, 11.8], [4.98, 1.65, 14.56], [2.8, 0.39, 16.44], [3.29, 3.32, 7.13], [4.94, 4.98, 9.46], [3.29, 3.32, 11.8], [4.96, 4.98, 13.9], [3.68, 3.86, 16.43], [3.63, 4.32, 33.19], [1.63, 4.98, 32.83], [3.63, 4.32, 30.94], [1.63, 4.98, 29.38], [3.63, 4.32, 27.53], [1.63, 4.99, 27.17], [3.63, 4.32, 25.23], [1.63, 4.98, 24.87], [3.62, 4.32, 23.02], [1.63, 4.98, 21.45], [3.63, 4.32, 19.44], [1.63, 4.98, 19.2], [4.98, 1.66, 33.19], [2.98, 2.33, 32.83], [4.98, 1.66, 30.94], [2.98, 2.32, 29.38], [4.98, 1.66, 27.53], [2.98, 2.33, 27.17], [4.98, 1.66, 25.23], [2.98, 2.33, 24.87], [4.98, 1.66, 23.01], [2.97, 2.33, 21.46], [4.98, 1.66, 19.57], [2.99, 2.32, 19.24], [0.98, 2.99, 33.19], [5.63, 3.65, 32.83], [0.98, 2.99, 30.94], [5.63, 3.65, 29.38], [0.98, 2.99, 27.53], [5.63, 3.66, 27.17], [0.98, 2.99, 25.23], [5.63, 3.66, 24.87], [0.98, 2.99, 23.02], [5.63, 3.67, 21.47], [0.98, 3.0, 19.44], [5.62, 3.65, 19.24], [2.34, 0.33, 33.19], [0.34, 1.0, 32.83], [2.33, 0.33, 30.94], [0.33, 1.0, 29.38], [2.34, 0.33, 27.53], [0.34, 1.0, 27.17], [2.34, 0.33, 25.23], [0.34, 1.0, 24.87], [2.33, 0.33, 23.02], [0.35, 0.99, 21.46], [2.34, 0.33, 19.44], [0.34, 1.0, 19.24], [6.28, 5.65, 33.19], [4.28, 6.31, 32.83], [6.27, 5.65, 30.94], [4.27, 6.31, 29.38], [6.28, 5.65, 27.53], [4.28, 6.31, 27.17], [6.28, 5.65, 25.23], [4.28, 6.31, 24.87], [6.28, 5.65, 23.02], [4.27, 6.3, 21.46], [6.28, 5.66, 19.44], [4.28, 6.32, 19.24]], "relaxed_positions_A": [[-0.06, 6.64, 7.13], [1.65, 1.66, 9.46], [0.0, 0.0, 11.8], [1.65, 1.66, 13.97], [6.25, 6.13, 16.48], [-0.03, 3.32, 7.13], [1.62, 4.98, 9.46], [-0.03, 3.32, 11.8], [1.63, 4.98, 14.22], [0.49, 2.96, 16.48], [3.26, 6.64, 7.13], [4.97, 1.66, 9.46], [3.32, 0.0, 11.8], [4.98, 1.66, 14.61], [2.83, 0.36, 16.48], [3.29, 3.32, 7.13], [4.94, 4.98, 9.46], [3.29, 3.32, 11.8], [4.95, 4.98, 13.97], [3.65, 3.83, 16.48], [3.63, 4.32, 33.19], [1.63, 4.98, 32.82], [3.62, 4.32, 30.93], [1.63, 4.98, 29.37], [3.63, 4.32, 27.52], [1.63, 4.98, 27.17], [3.63, 4.32, 25.23], [1.63, 4.98, 24.87], [3.63, 4.32, 23.0], [1.63, 4.98, 21.45], [3.63, 4.32, 19.46], [1.63, 4.98, 19.23], [4.98, 1.66, 33.19], [2.98, 2.32, 32.82], [4.98, 1.66, 30.93], [2.98, 2.32, 29.37], [4.98, 1.66, 27.52], [2.98, 2.33, 27.17], [4.98, 1.66, 25.23], [2.98, 2.33, 24.87], [4.98, 1.66, 22.99], [2.98, 2.33, 21.45], [4.98, 1.66, 19.54], [2.99, 2.32, 19.26], [0.98, 2.99, 33.19], [5.63, 3.65, 32.82], [0.98, 2.99, 30.93], [5.62, 3.65, 29.37], [0.98, 2.99, 27.52], [5.63, 3.66, 27.17], [0.98, 2.99, 25.23], [5.63, 3.66, 24.87], [0.98, 2.99, 23.0], [5.63, 3.66, 21.45], [0.98, 2.99, 19.46], [5.62, 3.65, 19.26], [2.34, 0.33, 33.19], [0.34, 1.0, 32.82], [2.33, 0.33, 30.93], [0.33, 0.99, 29.37], [2.34, 0.33, 27.52], [0.34, 1.0, 27.17], [2.34, 0.33, 25.23], [0.34, 1.0, 24.87], [2.34, 0.33, 23.0], [0.34, 1.0, 21.45], [2.34, 0.33, 19.46], [0.33, 1.0, 19.26], [6.27, 5.65, 33.19], [4.27, 6.31, 32.82], [6.27, 5.65, 30.93], [4.27, 6.31, 29.37], [6.27, 5.65, 27.52], [4.27, 6.31, 27.17], [6.27, 5.65, 25.23], [4.28, 6.31, 24.87], [6.28, 5.65, 23.0], [4.27, 6.31, 21.45], [6.28, 5.65, 19.46], [4.28, 6.32, 19.26]], "largest_force_eV_per_A": 0.044}, "notes_on_the_results": {"warnings": ["The calculated cell of In differs in shape from its measured one by over 5%, so the fit and the strains may not be the real crystal's."]}, "run_times": ["structure search with the learned potential PET-MAD and D3 (80 atoms): 111 s on 16 vCPUs (AMD EPYC).", "r²SCAN+rVV10 relaxation of a slab in our DFT code, 3 runs (20 to 80 atoms): 30 to 203 s each on 16 vCPUs (AMD EPYC).", "r²SCAN+rVV10 single point of a slab in our DFT code, 3 runs (20 to 80 atoms): 14 to 159 s each on 16 vCPUs (AMD EPYC)."]}